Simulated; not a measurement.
{"formula": "Tl2Ag3(PO4)3", "space_group": "C2/c", "property": "band gap under pressure", "method": {"name": "r²SCAN, from cells of slightly less and more volume with the shape and atoms relaxed, at 0 K", "program": "dft", "known_error": "In our tests of r²SCAN on nine mostly stiff crystals without moments, the gap's dE/d ln V was on average 1.0 eV from the measured one and its dE/dP 7 meV per GPa, though a soft crystal's error per GPa can be many times that."}, "notes": ["The slopes leave out spin–orbit coupling, which can change them.", "The remaining notes are on the crystal's structure and ground state.", "r²SCAN puts Cu's and Ag's filled d levels too high, so such a compound's gap is typically 0.8 to 1.5 eV too narrow, and can close."], "values": {"gap_slope_with_pressure_meV_per_GPa": 72.8, "gap_slope_with_log_volume_eV": -5.81, "least_direct_gap_slope_with_log_volume_eV": -5.41, "hydrostatic_bulk_modulus_GPa": 79.9}, "structure": {"cell": {"a": 12.88, "b": 13.044, "c": 6.727, "beta": 114.53}, "sites": [["Tl", "8f", 0.2291, 0.3463, 0.1616], ["Ag", "4a", 0, 0, 0], ["Ag", "4e", 0, 0.2097, 0.25], ["Ag", "4e", 0, 0.5089, 0.25], ["P", "4e", 0, 0.7746, 0.25], ["P", "8f", 0.2327, 0.398, 0.6327], ["O", "8f", 0.0504, 0.2934, 0.9551], ["O", "8f", 0.0864, 0.1508, 0.719], ["O", "8f", 0.1492, 0.071, 0.3432], ["O", "8f", 0.1673, 0.3361, 0.4201], ["O", "8f", 0.1586, 0.4948, 0.624], ["O", "8f", 0.2637, 0.17, 0.1749]], "relaxed_in": "r²SCAN", "starting_structure": "a measured one from the Crystallography Open Database"}, "ground_state": {"method": "r²SCAN", "program": "dft", "energy_above_hull_meV_per_atom": 1, "band_gap_eV": 0.81, "band_gap_with_spin_orbit_eV": 0.77, "magnetic_order": "none"}, "notes_on_the_results": {"notes": ["With 2% less and more volume (steps of 0.02 in ln V), and the shape and atoms relaxed, the pressure changes by +1.68 and −1.51 GPa, which is a bulk modulus of 79.9 GPa. Each 1% of volume changes a by 0.31%, b by 0.49% and c by 0.39%, and the angles too.", "The r²SCAN gap changes by +118 meV when squeezed and by −115 meV when stretched, so dE/d ln V is −5.81 eV and dE/dP is 72.8 meV per GPa.", "The least direct gap changes by +116 meV when squeezed and by −100 meV when stretched, so its dE/d ln V is −5.41 eV and its dE/dP is 67.8 meV per GPa."]}, "run_times": {"this_property": ["r²SCAN relaxation in a fixed cell, 9 runs (40 atoms, 90 k-points): from 33 s (6 steps) to 2.0 min (7 steps) on 16 vCPUs, summing to 11 min.", "r²SCAN single point with band energies, 3 runs (40 atoms): from 33 s (45 k-points, bands at 42 k-points) to 36 s (45 k-points, bands at 41 k-points) on 16 vCPUs (Intel Xeon), summing to 1.7 min.", "Together these used 3.4 vCPU-hours."]}}